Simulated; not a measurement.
{"formula": "Na2SnO3", "space_group": "C2/c", "property": "lattice thermal conductivity", "of": {"temperature_K": 300}, "method": {"name": "the phonons' Boltzmann equation with three-phonon, four-phonon and isotope scattering, and wave-like tunnelling between branches, on forces from r²SCAN", "program": "The DFT code, phono3py 4.13 and FourPhonon 1.3, with our own scripts for the force constants", "known_error": "In our test of r²SCAN near 300 K on 44 crystals that are bonded in three dimensions, it lay typically 13% above single crystals' measured values and 50% above polycrystals', and one in ten was off by a factor of 2."}, "notes": ["The crystal is taken as perfectly ordered, and any mixing of its elements on one kind of site, as in a solid solution, would usually lower the conductivity, and greatly if their masses differ widely.", "The conductivity is a mean over directions, for the perfect lattice as it is at 0 K, whether or not that survives to this temperature.", "The force constants were fitted to the forces in 70 randomly displaced supercells, with Born charges found by perturbation theory with r²SCAN.", "The strongest bonds set the cubic forces' share, which says little of a loosely held atom.", "The carriers' medians are weighted by the heat that each mode carries, and that of the free path needn't be the product of the other two. These medians follow whichever modes still carry the heat, so more scattering can raise them.", "Branches are counted from the lowest at each wavevector.", "The phonons' mesh has 210 wavevectors, and a listed mode's share of the heat is that of all its equivalent wavevectors together. The modes nearest Γ also stand for the longer waves that the mesh misses, so their shares, and those of the lowest frequencies, depend on the mesh.", "Tunnelling between branches is in the conductivity, and is left out of the shares of the heat and of the medians.", "An element's sites are numbered in the order in which the structure lists them.", "Wavevectors q are in the reciprocal axes of the conventional cell.", "The values leave out spin–orbit coupling.", "The remaining notes are on the crystal's structure and ground state.", "The gap in r²SCAN is typically 20 to 30% too narrow, by our tests."], "structure": {"cell": {"a": 5.53, "b": 9.587, "c": 11.031, "beta": 99.8}, "sites": [["Na", "4c", 0.25, 0.25, 0], ["Na", "4e", 0, 0.5853, 0.25], ["Na", "8f", 0.2369, 0.4212, 0.4998], ["Sn", "4e", 0, 0.2511, 0.25], ["Sn", "4e", 0, 0.9184, 0.25], ["O", "8f", 0.0954, 0.0847, 0.1438], ["O", "8f", 0.1472, 0.4009, 0.1431], ["O", "8f", 0.1488, 0.2304, 0.6444]], "relaxed_in": "r²SCAN", "starting_structure": "a calculated one from the Materials Cloud three-dimensional crystals database, as copied in the data set Massive Atomic Diversity"}, "values": {"conductivity_W_per_m_K": 5.7, "conductivity_by_axis_W_per_m_K": {"a": 6.5, "b": 6.9, "c": 3.8}, "isotopically_pure_conductivity_W_per_m_K": 5.7, "conductivity_in_100_nm_grains_W_per_m_K": 4.2, "conductivity_by_axis_within_one_100_nm_grain_W_per_m_K": {"a": 4.8, "b": 4.9, "c": 2.9}, "frequency_below_which_heat_is_carried_in_100_nm_grains_cm-1": {"50%": 89, "90%": 228}, "percent_of_heat_by_the_lowest_three_branches_in_100_nm_grains": 50, "lattice_thermal_diffusivity_mm2_per_s": 2.0, "isochoric_heat_capacity_MJ_per_m3_K": 2.79, "heat_carriers": {"median_free_path_nm": 28, "median_speed_km_per_s": 3.4, "median_lifetime_ps": 7.8, "percent_of_heat_capacity_that_carries_half_the_heat": 0.92}, "frequency_below_which_heat_is_carried_cm-1": {"50%": 79, "90%": 199}, "percent_of_heat_by_frequency_cm-1": {"0 to 50": 22, "50 to 100": 47, "100 to 150": 17, "150 to 200": 4, "200 to 250": 4, "250 to 300": 2, "over 300": 4}, "percent_of_heat_by_branch": {"1": 12, "2": 32, "3": 15, "4": 13, "5": 7, "6": 3, "7 to 72": 18}, "modes_that_carry_the_most_heat": [{"branch": 3, "at": "q = (0, 1/5, 0)", "equivalent_wavevectors": 2, "frequency_cm-1": 46, "speed_km_per_s": 6.5, "lifetime_ps": 28, "percent_of_heat": 4.0}, {"branch": 3, "at": "q = (1/7, 1/5, 0)", "equivalent_wavevectors": 4, "frequency_cm-1": 73, "speed_km_per_s": 6.2, "lifetime_ps": 12, "percent_of_heat": 3.5}, {"branch": 2, "at": "q = (0, 1/5, 1/3)", "equivalent_wavevectors": 4, "frequency_cm-1": 47, "speed_km_per_s": 3.8, "lifetime_ps": 25, "percent_of_heat": 3.3}, {"branch": 2, "at": "q = (0, 1/5, 0)", "equivalent_wavevectors": 2, "frequency_cm-1": 28, "speed_km_per_s": 3.9, "lifetime_ps": 55, "percent_of_heat": 2.9}, {"branch": 3, "at": "q = (1/7, 0, 0)", "equivalent_wavevectors": 2, "frequency_cm-1": 58, "speed_km_per_s": 6.5, "lifetime_ps": 14, "percent_of_heat": 2.9}, {"branch": 2, "at": "q = (1/7, 0, 0)", "equivalent_wavevectors": 2, "frequency_cm-1": 33, "speed_km_per_s": 3.8, "lifetime_ps": 39, "percent_of_heat": 2.7}, {"branch": 2, "at": "q = (1/7, 1/5, 0)", "equivalent_wavevectors": 4, "frequency_cm-1": 43, "speed_km_per_s": 3.8, "lifetime_ps": 21, "percent_of_heat": 2.3}, {"branch": 2, "at": "q = (1/7, 0, −1/3)", "equivalent_wavevectors": 2, "frequency_cm-1": 47, "speed_km_per_s": 3.8, "lifetime_ps": 26, "percent_of_heat": 2.0}], "heat_capacity_weighted_anharmonic_linewidth_percent_of_frequency": 1.7, "cubic_forces_at_classical_thermal_displacements_percent_of_harmonic": 17, "four_phonon_percent_of_heat_carrying_phonons_scattering": 11, "tunnelling_percent_of_conductivity": 8}, "ground_state": {"method": "r²SCAN", "program": "dft", "energy_above_hull_meV_per_atom": 0, "magnetic_order": "none"}, "notes_on_the_results": {"notes": ["The conductivity would be 15% higher without four-phonon scattering, and unchanged in the relaxation-time approximation.", "Our own correction for the longest sound waves, which phono3py's mesh samples poorly, gives 13% of the conductivity.", "The grains' walls are taken to scatter every phonon. The conductivity in grains includes 0.44 W/(m K) of tunnelling, which was calculated again with the walls' scattering added to the modes' widths. The values by axis within one grain include tunnelling.", "Tunnelling isn't calculated again for the mean values without four-phonon scattering and with one isotope of each element, but is held at 0.44 W/(m K).", "By the fitted force constants, the lowest optical mode at Γ is 66 cm⁻¹, moving the atoms mostly along a, with 71% of its kinetic energy on Sn (36% on Sn2 and 35% on Sn1) and 22% on O; and the lowest mode of the waves that double the cell, at q = (0, 0, 1/2), is 43 cm⁻¹, moving the atoms mostly along a, with 60% of its kinetic energy on Sn (30% on Sn2 and 30% on Sn1), 22% on O and 18% on Na. A mode can be low because its atoms are heavy, so these shares needn't show which atom is held most loosely.", "A separate calculation of its harmonic spectrum, by frozen waves, found no imaginary mode at its own wavevectors."]}, "run_times": {"this_property": ["Drawing of randomly displaced supercells: 2 s on 4 vCPUs (AMD EPYC).", "r²SCAN single point, 72 runs: from 8 s (120 atoms, 2 k-points) to 32 s (120 atoms, 2×2×2 k-mesh) on 16 vCPUs (AMD EPYC), summing to 18 min.", "r²SCAN single point, 2 runs (72 atoms, 3 k-points): 17 s each on 4 vCPUs (AMD EPYC).", "r²SCAN DFPT permittivity and Born charges with their ground state (24 atoms, 32 k-points, further k-points of its own for the field's response): 22 s on 16 vCPUs (AMD EPYC).", "phono3py and FourPhonon, phonon Boltzmann transport with three-phonon scattering and randomly sampled four-phonon processes, after a fit of force constants to given forces (24 atoms, 210 three-phonon q-points): 9.1 min on 16 vCPUs (AMD EPYC).", "Together these used 7.3 vCPU-hours."]}}